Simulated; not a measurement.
{"formula": "CaRhPd", "space_group": "Imma", "property": "plasma frequency and Fermi velocity", "method": {"name": "r²SCAN", "program": "The DFT code and BoltzTraP2 26.3.1", "known_error": "In our tests on 28 metals, its plasma frequencies missed the measured ones by 13% in the median and were mostly too high, most of all in the magnets Fe and FeSn, at 1.7 and 2.6 times the measured."}, "notes": ["BoltzTraP2 interpolated the bands from 749 irreducible k-points. The sums over the Fermi surface are at 300 K, without spin–orbit coupling. The plasma frequency is Drude's, unscreened. All electrons are taken to have one mean free path λ, which isn't calculated. Correlations that make electrons heavier are left out.", "These are the figures of the magnetic order that is given, and can change much with that order."], "caution": "The crystal's structure or ground state is in some doubt; see the notes after the results.", "structure": {"cell": {"a": 5.263, "b": 5.388, "c": 7.667}, "sites": [["Ca", "4e", 0, 0.25, 0.6218], ["Rh", "4c", 0.25, 0.25, 0.25], ["Pd", "4a", 0, 0, 0]], "relaxed_in": "r²SCAN", "starting_structure": "a calculated one from the Alexandria database"}, "values": {"plasma_frequency_eV": 4.34, "rms_fermi_velocity_1e5_m_per_s": 4.75, "resistivity_times_mean_free_path_1e-16_ohm_m2": 14.0, "lowest_plasma_frequency_eV": 3.71, "highest_plasma_frequency_eV": 5.22, "resistivity_times_mean_free_path_along_best_axis_1e-16_ohm_m2": 10.5, "resistivity_times_mean_free_path_along_worst_axis_1e-16_ohm_m2": 17.4, "spin_polarisation_of_current_percent": -3}, "ground_state": {"method": "r²SCAN", "program": "dft", "energy_above_hull_meV_per_atom": 20, "magnetic_order": "ferromagnetic", "kind_of_order_is_decided_in_this_method": false}, "notes_on_the_results": {"notes": ["The plasma frequency is 5.22 eV along a, 3.94 along c and 3.71 along b, with a root mean square of 4.34.", "The resistivity times λ is 10.5 × 10⁻¹⁶ Ω m² along a, 16.3 along c and 17.4 along b, with a harmonic mean of 14.0.", "The mean plasma frequency is 3.03 eV for the majority spin and 3.12 eV for the minority spin, which add in squares. In these sums the two spins have 0.24 and 0.34 states per eV and atom, with root-mean-square velocities of 5.13 and 4.46 × 10⁵ m/s. With one relaxation time, the current's spin polarisation is 3%, in favour of the minority spin.", "The remaining notes are on the crystal's structure and ground state.", "The magnetic order is undecided, since the lowest states are too close to rank with confidence. DFT often gives a metal weak moments that the real one lacks, so this one's may not be real."]}, "run_times": {"this_property": ["r²SCAN single point with band energies, 5 runs (6 atoms, 10×10×10 k-mesh, spin-polarised): from 13 s (bands at 320 k-points) to 30 s (bands at 749 k-points) on 16 vCPUs, summing to 99 s.", "BoltzTraP2, band interpolation and Boltzmann transport, 3 runs (6 atoms, 14 bands): from 9 s (125 irreducible k-points) to 14 s (749 irreducible k-points) on 4 vCPUs (Intel Xeon), summing to 36 s.", "Together these used 29 vCPU-minutes."]}}